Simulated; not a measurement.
{"formula": "NaSbF6", "space_group": "Fm-3m", "property": "Seebeck coefficient against doping and temperature", "of": {"carriers": "electrons"}, "method": {"name": "Boltzmann equation at a constant relaxation time, on HSE06's bands with spin–orbit coupling, as our own script fitted them to its levels and r²SCAN's", "program": "The DFT code and BoltzTraP2 26.3.1", "known_error": "In our only tests with gaps over 1 eV in r²SCAN, on three oxides and TiCoSb, whose gaps reach 2.2 eV, it fell short of all 14 measured coefficients, typically by a third."}, "notes": ["BoltzTraP2 interpolated the bands from 30 k-points that symmetry leaves distinct, and misses further points near the edges by about 1 meV.", "Each mass is that of one parabolic band with as many electrons and the same conductivity or Seebeck coefficient.", "While one sign of carrier conducts, the coefficient depends on how the relaxation time changes with energy, and not on its length. The second set of values has scattering in proportion to the density of states, which in doped crystals missed measurements by more, nearly always falling short, and sometimes had the wrong sign.", "The highest power factor is sought among the dopings of 10¹⁷ to 10²¹ per cm³ that give the coefficient the carriers' own sign, and leave the Fermi level within 0.5 eV of the gap.", "Doping only moves the Fermi level in the static crystal's bands, which is crude at 10²¹ per cm³. Phonon drag and polarons are left out, and whether the crystal can be so doped or so heated isn't calculated.", "The remaining notes are on the crystal's structure and ground state.", "A real form can lie above another if it is made at high pressure or temperature. DFT can also misrank two forms, as r²SCAN puts rutile above anatase, and hcp Co above bcc.", "The gap of a halide in r²SCAN is typically 25 to 35% too narrow, by our tests."], "caution": "The crystal's structure or ground state is in some doubt; see the notes after the results.", "values": {"net_doping_per_cm3": [1e+18, 1e+19, 1e+20, 1e+21], "seebeck_coefficient_microvolt_per_K": {"300 K": [-468, -273, -106, -26], "600 K": [-559, -362, -176, -51], "900 K": [-612, -415, -223, -74]}, "seebeck_coefficient_with_scattering_by_density_of_states_microvolt_per_K": {"300 K": [-417, -226, -73, -9], "600 K": [-508, -312, -131, -18], "900 K": [-559, -361, -172, -30]}, "conductivity_over_relaxation_time_1e18_per_ohm_m_s": {"300 K": [0.033, 0.33, 3.2, 26], "600 K": [0.032, 0.32, 3.1, 25], "900 K": [0.03, 0.3, 3.0, 24]}, "fermi_level_above_the_conduction_band_bottom_eV": {"300 K": [-0.08, -0.01, 0.09, 0.39], "600 K": [-0.21, -0.08, 0.06, 0.38], "900 K": [-0.36, -0.18, 0.02, 0.37]}, "conductivity_mass_in_electron_masses": {"300 K": [0.84, 0.85, 0.87, 1.1], "600 K": [0.88, 0.88, 0.91, 1.1], "900 K": [0.93, 0.93, 0.95, 1.2]}, "seebeck_mass_in_electron_masses": {"300 K": [0.82, 0.82, 0.83, 0.86], "600 K": [0.83, 0.83, 0.84, 0.86], "900 K": [0.84, 0.84, 0.84, 0.85]}, "highest_power_factor_over_relaxation_time_1e10_W_per_m_K2_s": {"300 K": 3.7, "600 K": 10, "900 K": 17}, "doping_at_that_power_factor_per_cm3": {"300 K": 7e+19, "600 K": 2e+20, "900 K": 3e+20}, "seebeck_coefficient_at_that_power_factor_microvolt_per_K": {"300 K": -129, "600 K": -136, "900 K": -144}, "gap_of_these_bands_eV": 7.7}, "structure": {"cell": {"a": 8.315}, "sites": [["Na", "4a", 0, 0, 0], ["Sb", "4b", 0.5, 0.5, 0.5], ["F", "24e", 0.2726, 0, 0]], "relaxed_in": "r²SCAN", "starting_structure": "a calculated one from the Materials Project"}, "ground_state": {"method": "r²SCAN", "program": "dft", "energy_above_hull_meV_per_atom": 7, "magnetic_order": "none"}, "notes_on_the_results": {"notes": ["The bands are r²SCAN's, corrected by a fit to HSE06's own levels at 37 k-points. Near the edges the fit misses a point that is left out of it by about 2 meV, on average.", "The bands have a gap of 7.70 eV, against a gap of 6.25 eV in r²SCAN with spin–orbit coupling.", "Within 0.3 eV of their bottom, the conduction bands have minima at Γ (one valley).", "The remaining notes are on the crystal's structure and ground state.", "The crystal lies 7 meV per atom above another structure of this formula, one built by analogy with a form of NaBiF₆, in space group R-3."]}, "run_times": {"this_property": ["r²SCAN+SOC single point with band energies, 2 runs (8 atoms, 4×4×4 k-mesh): 12 s (bands at 8 k-points) and 17 s (bands at 20 k-points) on 4 vCPUs (Intel Xeon).", "r²SCAN+SOC single point with band energies (8 atoms, 4×4×4 k-mesh, bands at 38 k-points): 6 s on 16 vCPUs (AMD EPYC).", "Gaussian-process model of a hybrid's correction to the bands, 3 runs: 2 s each on 4 vCPUs (AMD EPYC), summing to 6 s.", "HSE06+SOC single point with band energies, 2 runs (8 atoms, 4×4×4 k-mesh, light settings): 41 s (bands at 11 k-points) and 54 s (bands at 18 k-points) on 16 vCPUs (AMD EPYC).", "BoltzTraP2, band interpolation and Boltzmann transport (8 atoms, 12 bands, 30 irreducible k-points): 7 s on 4 vCPUs (AMD EPYC).", "BoltzTraP2, band interpolation and search for valleys (8 atoms, 12 bands, 30 irreducible k-points): 2 s on 4 vCPUs (AMD EPYC).", "Together these used 30 vCPU-minutes."]}}